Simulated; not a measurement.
{"formula": "BeS", "space_group": "P6_3mc", "property": "Seebeck coefficient against doping and temperature", "of": {"carriers": "holes"}, "method": {"name": "Boltzmann equation at a constant relaxation time, on r²SCAN's bands with spin–orbit coupling", "program": "The DFT code and BoltzTraP2 26.3.1", "known_error": "In our only tests with gaps over 1 eV in r²SCAN, on three oxides and TiCoSb, whose gaps reach 2.2 eV, it fell short of all 14 measured coefficients, typically by a third. Our checks add no k-points between the lines that a note describes, so a value can occasionally be off by several times what they show, above all where many bands cross near an edge, as in a supercell."}, "notes": ["Each mass is that of one parabolic band with as many holes and the same conductivity or Seebeck coefficient.", "The values without an axis are for grains of all orientations side by side.", "While one sign of carrier conducts, the coefficient depends on how the relaxation time changes with energy, and not on its length. The second set of values has scattering in proportion to the density of states, which in doped crystals missed measurements by more, nearly always falling short, and sometimes had the wrong sign.", "The highest power factor is sought among the dopings of 10¹⁷ to 10²¹ per cm³ that give the coefficient the carriers' own sign, and leave the Fermi level within 0.5 eV of the gap.", "Doping only moves the Fermi level in the static crystal's bands, which is crude at 10²¹ per cm³. Phonon drag and polarons are left out, and whether the crystal can be so doped or so heated isn't calculated.", "The remaining notes are on the crystal's structure and ground state.", "The gap in r²SCAN is typically 20 to 30% too narrow, by our tests."], "values": {"net_doping_per_cm3": [1e+18, 1e+19, 1e+20, 1e+21], "seebeck_coefficient_microvolt_per_K": {"300 K": [527, 332, 165, 68], "600 K": [656, 459, 271, 119], "900 K": [725, 527, 332, 157]}, "seebeck_coefficient_with_scattering_by_density_of_states_microvolt_per_K": {"300 K": [451, 256, 92, 43], "600 K": [568, 371, 189, 79], "900 K": [643, 446, 256, 109]}, "seebeck_coefficient_by_axis_microvolt_per_K": {"a": {"300 K": [531, 336, 166, 70], "600 K": [660, 463, 274, 122], "900 K": [729, 531, 337, 161]}, "c": {"300 K": [null, null, null, null], "600 K": [null, null, null, null], "900 K": [null, null, null, null]}}, "conductivity_over_relaxation_time_1e18_per_ohm_m_s": {"300 K": [null, null, null, null], "600 K": [null, null, null, null], "900 K": [null, null, null, null]}, "conductivity_over_relaxation_time_by_axis_1e18_per_ohm_m_s": {"a": {"300 K": [0.026, 0.26, 2.4, 22], "600 K": [0.023, 0.23, 2.3, 22], "900 K": [0.023, 0.23, 2.2, 22]}, "c": {"300 K": [null, null, null, null], "600 K": [null, null, null, null], "900 K": [null, null, null, null]}}, "fermi_level_below_the_valence_band_top_eV": {"300 K": [-0.09, -0.03, 0.05, 0.2], "600 K": [-0.25, -0.13, 0.0, 0.19], "900 K": [-0.44, -0.26, -0.07, 0.16]}, "conductivity_mass_in_electron_masses": {"300 K": [null, null, null, null], "600 K": [null, null, null, null], "900 K": [null, null, null, null]}, "seebeck_mass_in_electron_masses": {"300 K": [1.3, 1.3, 1.5, 2.3], "600 K": [1.8, 1.8, 1.9, 2.2], "900 K": [2.0, 2.0, 2.0, 2.2]}, "highest_power_factor_over_relaxation_time_1e10_W_per_m_K2_s": {"300 K": null, "600 K": null, "900 K": null}, "doping_at_that_power_factor_per_cm3": {"300 K": null, "600 K": null, "900 K": null}, "seebeck_coefficient_at_that_power_factor_microvolt_per_K": {"300 K": null, "600 K": null, "900 K": null}, "with_a_coefficient_of_at_least_100_microvolt_per_K": {"highest_power_factor_over_relaxation_time_1e10_W_per_m_K2_s": {"300 K": null}, "doping_at_that_power_factor_per_cm3": {"300 K": null}, "seebeck_coefficient_at_that_power_factor_microvolt_per_K": {"300 K": null}}, "gap_of_these_bands_eV": 3.67}, "structure": {"cell": {"a": 3.442, "c": 39.393}, "sites": [["Be", "2a", 0, 0, 0], ["Be", "2a", 0, 0, 0.2141], ["Be", "2b", "1/3", "2/3", 0.0714], ["Be", "2b", "1/3", "2/3", 0.2855], ["Be", "2b", "1/3", "2/3", 0.4286], ["Be", "2b", "1/3", "2/3", 0.6428], ["Be", "2b", "1/3", "2/3", 0.857], ["S", "2a", 0, 0, 0.0535], ["S", "2a", 0, 0, 0.2677], ["S", "2b", "1/3", "2/3", 0.1249], ["S", "2b", "1/3", "2/3", 0.339], ["S", "2b", "1/3", "2/3", 0.4821], ["S", "2b", "1/3", "2/3", 0.6963], ["S", "2b", "1/3", "2/3", 0.9107]], "relaxed_in": "r²SCAN", "starting_structure": "a guess, made by putting other elements into another crystal's structure, and relaxing or resizing it with learned potentials"}, "ground_state": {"method": "r²SCAN", "program": "dft", "energy_above_hull_meV_per_atom": 0, "magnetic_order": "none"}, "notes_on_the_results": {"notes": ["The bands have a gap of 3.67 eV, against a gap of 3.70 eV without spin–orbit coupling.", "The sums count the calculated bands' states within 1.2 eV of the band edges, with BoltzTraP2's limit on the Fermi function's argument (fd._FD_XMAX) set to 60. For the second set, our script finds the mean squared velocity at each energy in bins of 0.005 meV, on up to eight randomly shifted k-meshes.", "BoltzTraP2 interpolated the bands from 274 k-points that symmetry leaves distinct, and misses further points near the edges by about 4 meV. The crystal's lattice planes lie up to 39.4 Å apart, so each k-point near a band edge was put on a line of 16 across the zone, at right angles to those planes. As a check, the sums were repeated with lines of half as many, and with a Fourier series that is smoother from one line to the next, each time with other random shifts. That changes the given tables of Seebeck coefficients and conductivities by 5% or less, with a coefficient's size taken as at least 86 μV/K and at most 500. Any that it changes by over 5%, or doesn't give, is null, as is an axis's coefficient wherever its conductivity is. So is any mass or power factor that rests on one, or itself changes by over 10%, or whose best doping isn't settled."]}, "run_times": {"this_property": ["r²SCAN+SOC single point with band energies, 3 runs (28 atoms, 49 k-points): from 22 s (bands at 17 k-points) to 56 s (bands at 71 k-points) on 16 vCPUs (AMD EPYC), summing to 1.7 min.", "r²SCAN+SOC single point with band energies (28 atoms, 49 k-points, bands at 216 k-points): 6.2 min on 16 vCPUs (Intel Xeon).", "BoltzTraP2, band interpolation and Boltzmann transport, 3 runs (28 atoms, 76 bands): from 2.2 min (154 irreducible k-points) to 7.3 min (274 irreducible k-points) on 4 vCPUs (AMD EPYC), summing to 15 min.", "Together these used 3.1 vCPU-hours."]}}